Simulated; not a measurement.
{"formula": "YMgInS4", "space_group": "Imma", "property": "point defect", "of": {"defect": "N on S's site", "site": ["S", "8i", 0.2446, 0.25, 0.0089]}, "method": {"name": "HSE06 supercell at one k-point, with the atoms held where r²SCAN left them after a search in PBEsol, and corrected for its size", "program": "VASP 6.6.1, with our DFT code for the band gap and the permittivities, and pydefect 0.10.1 for the correction"}, "notes": ["Only the nearest neighbours are listed, so longer bonds may be left out.", "The remaining notes are on the crystal's structure and ground state.", "The gap in r²SCAN is typically 20 to 30% too narrow, by our tests."], "structure": {"cell": {"a": 7.718, "b": 7.772, "c": 10.917}, "sites": [["Y", "4a", 0, 0, 0], ["Mg", "4c", 0.25, 0.25, 0.25], ["In", "4e", 0, 0.25, 0.6317], ["S", "8h", 0, 0.0213, 0.2485], ["S", "8i", 0.2446, 0.25, 0.0089]], "relaxed_in": "r²SCAN", "starting_structure": "a calculated one from the Alexandria database"}, "values": {"host_band_gap_eV": 1.72, "stable_charges": [3, -1], "further_charges_may_be_stable": true, "transition_levels": [{"charges": "+3/-1", "above_valence_band_eV": 0.7, "below_conduction_band_eV": 1.02}]}, "ground_state": {"method": "r²SCAN", "program": "our DFT code", "energy_above_hull_meV_per_atom": 28, "magnetic_order": "none"}, "notes_on_the_results": {"notes": ["Charges from +3 to −1 were calculated, in a supercell of 56 atoms whose images lie 11.0 Å apart. There, at one mean-value k-point, away from Γ, VASP relaxed 17 defect structures with PBEsol, and then, with r²SCAN, the best at each charge that the defect held. A relaxation stops, often at its first step in the second functional, once it is predicted to gain under 4 meV more in the first or 8 meV in the second, and that gain is counted. One that runs out of steps may have up to 50 meV left. The size correction (after Kumagai and Oba) uses a static permittivity of 12.4 to 12.7 by axis. Of two sites it is on the one that is lowest at a charge of −1, by 0.47 eV in PBEsol. Its other charges were started only there, and on another site its levels may differ.", "VASP then ran HSE06 on five of the defect's structures and on the perfect cell, with the atoms held. Those are the states that were stable in r²SCAN or might become so, and the hybrid hasn't tested any other charge. The valence-band top is the perfect cell's highest level, moved by r²SCAN's step from its k-point to the true top, and the gap of 1.7 eV is HSE06's by our DFT code.", "As the Fermi level rises through the gap, the defect's charge goes from +3 to −1. (+3/−1) lies 0.70 eV above the valence-band top and 1.02 eV below the conduction-band bottom. It takes more than one electron at once (negative U), and there the charge +2 lies 0.05 eV higher, +1 lies 0.28 eV higher and 0 lies 0.43 eV higher.", "Counting from the valence-band top, the study from r²SCAN's energies, in the same gap, has (+3/−1) at 0.59 eV.", "At a charge of −1, it has 1 In at 2.15 Å, 1 Mg at 2.20 Å and 2 Y at 2.26 Å, where S had 1 In at 2.50 Å, 1 Mg at 2.63 Å and 2 Y at 2.71 Å. At a charge of +3, it has 1 S at 1.68 Å, 2 Y at 2.33 Å and 1 Mg at 2.32 Å, where S had 1 In at 2.50 Å, 1 Mg at 2.63 Å and 2 Y at 2.71 Å (of which 1 In is now 4.30 Å away), and lies 1.1 Å off the site, and one S atom has moved 1.7 Å towards the defect's site, and two S have formed a bond of 2.17 Å."], "on_the_method": {"known_error": "Only two deep acceptors' levels were checked, which were 0.06 and 0.13 eV deeper than measured."}}, "run_times": {"this_property": ["Our DFT code, r²SCAN single point (14 atoms, 3×3×3 k-mesh): 11 s on 4 vCPUs (Intel Xeon).", "Our DFT code, HSE06 single point (14 atoms, 48 k-points): 53 s on 16 vCPUs (Intel Xeon).", "Our DFT code, r²SCAN single point with band energies (14 atoms, 4×4×4 k-mesh, bands at 4 k-points): 18 s on 4 vCPUs (Intel Xeon).", "Our DFT code, r²SCAN DFPT Γ-point phonons, permittivity and Born charges with their ground state (14 atoms, 4×4×4 k-mesh, 5×5×5 k-mesh for the density and further k-points of its own for the field's response): 68 s on 16 vCPUs (AMD EPYC).", "pydefect, finite-size charge corrections, 31 runs: 2 to 3 s each on 4 vCPUs, summing to 68 s.", "Its runs, timed or not, include those on the perfect crystal, and the semilocal search for the defect's structures."]}}